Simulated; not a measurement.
{"formula": "Mg2SnSe4", "space_group": "Pnma", "property": "electric field gradients and quadrupole couplings", "method": {"name": "r²SCAN+rVV10", "program": "dft", "known_error": "In our tests on 74 crystals, 83 quadrupole couplings of various elements lay typically 10% from the measured ones, and within 25% four times in five, though small ones can be far off."}, "notes": ["The gradients are for atoms at rest. Vzz is the tensor's principal value of largest size. A coupling is the size of eQVzz/h, for the isotope's tabulated quadrupole moment Q (Stone, IAEA, INDC(NDS)-0833, 2021). A site's number counts its element's sites in the structure's order.", "Spin–orbit coupling is left out, which can move the gradients at and beside Sn. In our tests it moved some heavy elements' by next to nothing, and Bi's in Bi₂Se₃ by over half.", "The remaining notes are on the crystal's structure and ground state.", "The gap in r²SCAN+rVV10 is typically 20 to 30% too narrow, by our tests.", "With spin–orbit coupling a gap in r²SCAN+rVV10 is usually too narrow, so it needn't be nearer the real one than the gap without."], "caution": "The crystal's structure or ground state is in some doubt; see the notes after the results.", "values": {"sites": {"Mg1": {"Vzz_1e21_V_per_m2": -0.43, "asymmetry": 0.46, "Vzz_axis": "towards a neighbouring Se", "isotope": "25Mg", "quadrupole_coupling_size_MHz": 2.07, "highest_NQR_line_MHz": 0.599}, "Mg2": {"Vzz_1e21_V_per_m2": -0.44, "asymmetry": 0.46, "Vzz_axis": "towards a neighbouring Se", "isotope": "25Mg", "quadrupole_coupling_size_MHz": 2.12, "highest_NQR_line_MHz": 0.612}, "Sn": {"Vzz_1e21_V_per_m2": -2.49, "asymmetry": 0.61}, "Se1": {"Vzz_1e21_V_per_m2": 28.5, "asymmetry": 0.34}, "Se2": {"Vzz_1e21_V_per_m2": 35.2, "asymmetry": 0.12}, "Se3": {"Vzz_1e21_V_per_m2": 28.7, "asymmetry": 0.21}}}, "structure": {"cell": {"a": 13.61, "b": 7.88, "c": 6.517}, "sites": [["Mg", "4a", 0, 0, 0], ["Mg", "4c", 0.2314, 0.25, 0.5006], ["Sn", "4c", 0.4116, 0.25, 0.92], ["Se", "4c", 0.0782, 0.25, 0.7562], ["Se", "4c", 0.4076, 0.25, 0.3032], ["Se", "8d", 0.1694, 0.5018, 0.239]], "relaxed_in": "r²SCAN+rVV10", "starting_structure": "a calculated one from the Materials Project"}, "ground_state": {"method": "r²SCAN+rVV10", "program": "dft", "energy_above_hull_meV_per_atom": 11, "magnetic_order": "none"}, "notes_on_the_results": {"notes": ["The remaining notes are on the crystal's structure and ground state.", "The ground state's band edges weren't searched for again with spin–orbit coupling, so its gap with that may be too wide."]}, "run_times": {"this_property": ["r²SCAN+rVV10 single point with electric field gradients (28 atoms, 60 k-points): 28 s on 16 vCPUs (AMD EPYC)."]}}